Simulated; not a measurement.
{"material": "Bi(0001) on Mo-ended Mo₃Si(110) (A15 structure)", "family": "metal films on silicides and a germanide", "design": {"metal": "Bi(0001)", "substrate": "Mo3Si(110):Mo"}, "interface": "Bi(0001) on Mo-ended Mo₃Si(110) (A15 structure)", "metal_structure": "α-arsenic", "model": "A clean film on a clean face, at 0 K. It is strained to a common cell with at least six of its atoms to a layer, and never to a smaller one or a multiple of that, even where the two lattices match, so it usually meets the face at many different sites. The work of adhesion is the work to part them, or twice the metal's surface energy if that is less. The contact angle follows from it by the Young–Dupré equation.", "method": "r²SCAN+rVV10 with PAW at 450 eV, in the DFT code. The learned potential PET-MAD searched for the face's reconstruction and the film's placing, and DFT relaxed the lowest that it found, with the ceramic's lower half held and the film's outer layers rigid. There is no dipole correction. Each material's crystal and surface energy, and an insulator's band edges, were calculated once beforehand, and aren't among this design's timed runs.", "check_against_measurements": {"summary": "No measurement of wetting was found for these crystals, so the values are unchecked. On insulating oxides and halides, the same method's changes were 0.73 J/m² off, against 0.84 for predicting none.", "properties": {}}, "known_limit": "The work to part is the strained film's, while the metal's surface energy is the unstrained one. The contact angle, the cap on the work of adhesion and any interface energy therefore mix the two, and may be biased where the strain changes the film's area by over 5%, as it does in this cell. The size of that bias wasn't calculated.", "warnings": ["This face's ending names its highest atoms, or an ionic crystal's highest cation, which needn't make up its whole outer plane.", "To fit the cell, the film is strained by over 7% in one direction, far more than a thick film would hold. The work to part is that strained film's, while the metal's surface energy, which sets the contact angle and caps the work of adhesion, is the unstrained one.", "There is no spin–orbit coupling, which weakens the bonds of metallic bismuth, and lowers the conduction edge of a compound of lead or bismuth."], "caution": "Some of these results are doubtful; see the notes after them.", "work_of_adhesion_J_per_m2": 0.62, "work_to_part_J_per_m2": 2.97, "work_to_part_before_sides_relax_J_per_m2": 4.25, "work_to_part_by_PET_MAD_J_per_m2": 2.61, "given_back_as_sides_relax_J_per_m2": {"film": 1.13, "ceramic": 0.15}, "contact_angle_degrees": 0, "metal_surface_energy_J_per_m2": 0.31, "ceramic_surface_energy_mean_of_both_faces_J_per_m2": 3.19, "first_layer_above_highest_ceramic_atom_angstrom": 1.18, "first_layer_to_nearest_ceramic_atom": {"Bi–Mo": {"least_angstrom": 2.89, "mean_angstrom": 2.89, "film_atoms": 8, "film_atoms_near_the_least": 8, "near_means_within_angstrom": 0.35}, "Bi–Si": {"least_angstrom": 4.5, "mean_angstrom": 4.51, "film_atoms": 8, "film_atoms_near_the_least": 8, "near_means_within_angstrom": 0.35}}, "in_the_top_angstrom_of_a_cell_of_the_bare_face": "4 Mo", "area_angstrom2": 134.4, "film_principal_strains": [0.0373, -0.0849], "angle_as_laid_between_film_shortest_in_plane_bond_and_face_shortest_repeat_degrees": 11.4, "k_mesh": [3, 2, 1], "crystals": ["Mo₃Si is indexed in Pm-3n, with a = 4.874 Å, as DFT relaxed it. It started from the Crystallography Open Database's entry 1539541, which PET-MAD relaxed first.", "Bi is indexed in R-3m, with a = 4.521 Å, c = 12.034 Å, as DFT relaxed it. It started from the Crystallography Open Database's entry 9009658, which PET-MAD relaxed first."], "structure_relaxed_by_PET_MAD": {"cell_angstrom": [[6.893, -4.874, 0.0], [6.893, 14.622, 0.0], [0.0, 0.0, 32.349]], "elements": ["Mo", "Mo", "Mo", "Mo", "Mo", "Mo", "Mo", "Mo", "Mo", "Mo", "Mo", "Mo", "Mo", "Mo", "Mo", "Mo", "Mo", "Mo", "Mo", "Mo", "Mo", "Mo", "Mo", "Mo", "Si", "Si", "Si", "Si", "Si", "Si", "Si", "Si", "Mo", "Mo", "Mo", "Mo", "Mo", "Mo", "Mo", "Mo", "Mo", "Mo", "Mo", "Mo", "Mo", "Mo", "Mo", "Mo", "Mo", "Mo", "Mo", "Mo", "Mo", "Mo", "Mo", "Mo", "Si", "Si", "Si", "Si", "Si", "Si", "Si", "Si", "Mo", "Mo", "Mo", "Mo", "Mo", "Mo", "Mo", "Mo", "Mo", "Mo", "Mo", "Mo", "Mo", "Mo", "Mo", "Mo", "Mo", "Mo", "Mo", "Mo", "Mo", "Mo", "Mo", "Mo", "Si", "Si", "Si", "Si", "Si", "Si", "Si", "Si", "Bi", "Bi", "Bi", "Bi", "Bi", "Bi", "Bi", "Bi", "Bi", "Bi", "Bi", "Bi", "Bi", "Bi", "Bi", "Bi", "Bi", "Bi", "Bi", "Bi", "Bi", "Bi", "Bi", "Bi", "Bi", "Bi", "Bi", "Bi", "Bi", "Bi", "Bi", "Bi", "Bi", "Bi", "Bi", "Bi", "Bi", "Bi", "Bi", "Bi", "Bi", "Bi", "Bi", "Bi", "Bi", "Bi", "Bi", "Bi"], "positions_angstrom": [[4.19, 7.317, 14.818], [4.186, 2.438, 14.814], [11.09, 7.314, 14.804], [4.194, -2.437, 14.794], [6.143, 9.748, 14.816], [6.144, 4.876, 14.818], [13.047, 9.746, 14.816], [6.152, -0.001, 14.814], [8.619, 3.655, 13.771], [8.618, -1.221, 13.764], [8.617, 8.528, 13.767], [8.616, 13.399, 13.76], [8.614, 1.218, 13.768], [1.726, 1.214, 13.762], [8.614, 6.091, 13.77], [8.618, 10.963, 13.763], [5.992, 7.312, 13.133], [5.992, 2.438, 13.132], [5.992, 12.185, 13.126], [5.992, -2.438, 13.125], [11.243, 4.873, 13.132], [4.351, 4.875, 13.132], [11.246, 9.747, 13.129], [4.35, 0.002, 13.128], [6.864, 9.749, 12.198], [6.864, 4.876, 12.199], [13.757, 9.749, 12.194], [6.864, 0.002, 12.194], [3.477, 7.312, 12.198], [3.479, 2.44, 12.194], [10.369, 7.312, 12.194], [3.477, -2.435, 12.189], [7.744, 2.438, 11.315], [7.745, -2.437, 11.312], [7.745, 7.312, 11.316], [7.745, 12.185, 11.311], [9.485, 4.874, 11.314], [2.594, 4.875, 11.312], [9.487, 9.747, 11.313], [2.596, 0.0, 11.311], [5.17, 8.53, 10.483], [5.171, 3.656, 10.483], [12.064, 8.529, 10.481], [5.171, -1.218, 10.48], [5.172, 6.093, 10.484], [5.172, 1.219, 10.482], [5.17, 10.966, 10.483], [5.171, -3.656, 10.481], [9.478, 2.437, 9.588], [2.585, 2.437, 9.588], [9.478, 7.311, 9.588], [9.478, 12.185, 9.588], [7.755, 4.874, 9.588], [7.755, 0.0, 9.588], [7.755, 9.748, 9.588], [0.862, 0.0, 9.588], [10.339, 4.874, 8.712], [3.446, 4.874, 8.712], [10.339, 9.748, 8.712], [3.446, 0.0, 8.712], [6.894, 2.437, 8.712], [6.894, -2.437, 8.712], [6.894, 7.311, 8.712], [6.894, 12.185, 8.712], [4.4, 7.311, 7.866], [4.4, 2.437, 7.866], [11.294, 7.311, 7.866], [4.4, -2.437, 7.866], [5.939, 9.748, 7.866], [5.939, 4.874, 7.866], [12.832, 9.748, 7.866], [5.939, 0.0, 7.866], [8.616, 3.656, 7.016], [1.723, 3.656, 7.016], [8.616, 8.53, 7.016], [1.723, -1.219, 7.016], [8.616, 1.218, 7.016], [1.724, 1.218, 7.016], [8.616, 6.092, 7.016], [8.616, 10.967, 7.016], [6.116, 7.31, 6.063], [6.116, 2.436, 6.063], [6.116, 12.185, 6.063], [6.116, -2.438, 6.063], [11.116, 4.874, 6.063], [4.223, 4.874, 6.063], [11.116, 9.748, 6.063], [4.223, -0.0, 6.063], [6.809, 9.748, 5.5], [6.809, 4.874, 5.5], [13.702, 9.748, 5.5], [6.809, -0.001, 5.5], [3.53, 7.311, 5.5], [3.53, 2.437, 5.5], [10.423, 7.311, 5.5], [3.53, -2.437, 5.5], [7.08, 2.442, 15.978], [10.143, -0.001, 15.974], [13.972, 2.441, 15.981], [13.983, 7.304, 15.968], [13.982, 12.183, 15.965], [17.042, 0.009, 15.982], [17.048, 4.877, 15.975], [17.042, 9.742, 15.971], [6.151, 0.014, 18.075], [11.038, -2.444, 18.16], [13.026, 0.014, 18.168], [13.069, 4.861, 18.205], [13.094, 9.734, 18.118], [11.055, 2.444, 18.148], [11.098, 7.287, 18.191], [17.972, 7.257, 18.218], [5.251, -1.517, 21.225], [8.697, -3.954, 21.225], [9.559, 0.311, 21.225], [10.42, 4.576, 21.225], [11.282, 8.84, 21.225], [13.005, -2.126, 21.225], [13.867, 2.139, 21.225], [14.729, 6.403, 21.225], [6.974, 0.514, 22.838], [10.42, -1.923, 22.838], [11.282, 2.342, 22.838], [12.144, 6.606, 22.838], [13.005, 10.871, 22.838], [14.729, -0.095, 22.838], [15.59, 4.17, 22.838], [16.452, 8.434, 22.838], [7.836, -1.72, 25.236], [11.282, -4.157, 25.236], [12.144, 0.108, 25.236], [13.005, 4.373, 25.236], [13.867, 8.637, 25.236], [8.697, 2.545, 25.236], [9.559, 6.81, 25.236], [17.314, 6.2, 25.236], [5.251, -1.517, 26.849], [8.697, -3.954, 26.849], [9.559, 0.311, 26.849], [10.42, 4.576, 26.849], [11.282, 8.84, 26.849], [13.005, -2.126, 26.849], [13.867, 2.139, 26.849], [14.729, 6.403, 26.849]]}, "structure_relaxed_by_DFT": {"cell_angstrom": [[6.893, -4.874, 0.0], [6.893, 14.622, 0.0], [0.0, 0.0, 32.349]], "elements": ["Mo", "Mo", "Mo", "Mo", "Mo", "Mo", "Mo", "Mo", "Mo", "Mo", "Mo", "Mo", "Mo", "Mo", "Mo", "Mo", "Mo", "Mo", "Mo", "Mo", "Mo", "Mo", "Mo", "Mo", "Si", "Si", "Si", "Si", "Si", "Si", "Si", "Si", "Mo", "Mo", "Mo", "Mo", "Mo", "Mo", "Mo", "Mo", "Mo", "Mo", "Mo", "Mo", "Mo", "Mo", "Mo", "Mo", "Mo", "Mo", "Mo", "Mo", "Mo", "Mo", "Mo", "Mo", "Si", "Si", "Si", "Si", "Si", "Si", "Si", "Si", "Mo", "Mo", "Mo", "Mo", "Mo", "Mo", "Mo", "Mo", "Mo", "Mo", "Mo", "Mo", "Mo", "Mo", "Mo", "Mo", "Mo", "Mo", "Mo", "Mo", "Mo", "Mo", "Mo", "Mo", "Si", "Si", "Si", "Si", "Si", "Si", "Si", "Si", "Bi", "Bi", "Bi", "Bi", "Bi", "Bi", "Bi", "Bi", "Bi", "Bi", "Bi", "Bi", "Bi", "Bi", "Bi", "Bi", "Bi", "Bi", "Bi", "Bi", "Bi", "Bi", "Bi", "Bi", "Bi", "Bi", "Bi", "Bi", "Bi", "Bi", "Bi", "Bi", "Bi", "Bi", "Bi", "Bi", "Bi", "Bi", "Bi", "Bi", "Bi", "Bi", "Bi", "Bi", "Bi", "Bi", "Bi", "Bi"], "positions_angstrom": [[4.222, 7.319, 14.782], [4.208, 2.438, 14.779], [11.131, 7.305, 14.77], [4.226, -2.447, 14.764], [6.099, 9.738, 14.778], [6.098, 4.87, 14.782], [13.015, 9.733, 14.771], [6.118, -0.009, 14.77], [8.612, 3.655, 13.73], [8.614, -1.221, 13.722], [8.611, 8.524, 13.728], [8.613, 13.397, 13.718], [8.61, 1.218, 13.723], [1.723, 1.214, 13.718], [8.611, 6.09, 13.728], [8.618, 10.96, 13.722], [5.995, 7.308, 13.103], [5.992, 2.436, 13.105], [6.0, 12.18, 13.094], [5.998, -2.441, 13.094], [11.231, 4.87, 13.098], [4.337, 4.872, 13.102], [11.236, 9.741, 13.097], [4.34, -0.005, 13.099], [6.851, 9.742, 12.175], [6.85, 4.87, 12.175], [13.746, 9.743, 12.166], [6.852, -0.002, 12.166], [3.484, 7.311, 12.175], [3.487, 2.437, 12.17], [10.376, 7.31, 12.173], [3.486, -2.439, 12.168], [7.736, 2.437, 11.28], [7.739, -2.439, 11.277], [7.736, 7.308, 11.28], [7.739, 12.181, 11.276], [9.491, 4.874, 11.28], [2.6, 4.875, 11.279], [9.494, 9.746, 11.279], [2.602, -0.001, 11.278], [5.169, 8.528, 10.461], [5.169, 3.656, 10.46], [12.062, 8.526, 10.459], [5.169, -1.22, 10.459], [5.168, 6.092, 10.465], [5.169, 1.218, 10.465], [5.169, 10.964, 10.465], [5.169, -3.658, 10.464], [9.478, 2.437, 9.588], [2.585, 2.437, 9.588], [9.478, 7.311, 9.588], [9.478, 12.185, 9.588], [7.755, 4.874, 9.588], [7.755, 0.0, 9.588], [7.755, 9.748, 9.588], [0.862, 0.0, 9.588], [10.339, 4.874, 8.712], [3.446, 4.874, 8.712], [10.339, 9.748, 8.712], [3.446, 0.0, 8.712], [6.894, 2.437, 8.712], [6.894, -2.437, 8.712], [6.894, 7.311, 8.712], [6.894, 12.185, 8.712], [4.4, 7.311, 7.866], [4.4, 2.437, 7.866], [11.294, 7.311, 7.866], [4.4, -2.437, 7.866], [5.939, 9.748, 7.866], [5.939, 4.874, 7.866], [12.832, 9.748, 7.866], [5.939, 0.0, 7.866], [8.616, 3.656, 7.016], [1.723, 3.656, 7.016], [8.616, 8.53, 7.016], [1.723, -1.219, 7.016], [8.616, 1.218, 7.016], [1.724, 1.218, 7.016], [8.616, 6.092, 7.016], [8.616, 10.967, 7.016], [6.116, 7.31, 6.063], [6.116, 2.436, 6.063], [6.116, 12.185, 6.063], [6.116, -2.438, 6.063], [11.116, 4.874, 6.063], [4.223, 4.874, 6.063], [11.116, 9.748, 6.063], [4.223, 0.0, 6.063], [6.809, 9.748, 5.5], [6.809, 4.874, 5.5], [13.702, 9.748, 5.5], [6.809, -0.001, 5.5], [3.53, 7.311, 5.5], [3.53, 2.437, 5.5], [10.423, 7.311, 5.5], [3.53, -2.437, 5.5], [7.109, 2.437, 15.97], [10.102, 0.007, 15.966], [14.002, 2.43, 15.978], [14.019, 7.288, 15.966], [14.016, 12.174, 15.961], [17.001, 0.005, 15.971], [17.007, 4.86, 15.956], [16.998, 9.734, 15.954], [6.117, 0.009, 17.949], [11.011, -2.452, 18.003], [12.972, 0.005, 18.03], [13.054, 4.837, 18.087], [13.087, 9.727, 17.996], [11.03, 2.455, 18.034], [11.114, 7.27, 18.009], [17.966, 7.239, 17.972], [5.263, -1.498, 20.962], [8.709, -3.935, 20.962], [9.571, 0.33, 20.962], [10.432, 4.595, 20.962], [11.294, 8.859, 20.962], [13.017, -2.107, 20.962], [13.879, 2.158, 20.962], [14.74, 6.422, 20.962], [6.986, 0.533, 22.575], [10.432, -1.904, 22.575], [11.294, 2.361, 22.575], [12.156, 6.625, 22.575], [13.017, 10.89, 22.575], [14.74, -0.076, 22.575], [15.602, 4.188, 22.575], [16.464, 8.453, 22.575], [7.848, -1.701, 24.973], [11.294, -4.138, 24.973], [12.156, 0.127, 24.973], [13.017, 4.392, 24.973], [13.879, 8.656, 24.973], [8.709, 2.564, 24.973], [9.571, 6.828, 24.973], [17.325, 6.219, 24.973], [5.263, -1.498, 26.586], [8.709, -3.935, 26.586], [9.571, 0.33, 26.586], [10.432, 4.595, 26.586], [11.294, 8.859, 26.586], [13.017, -2.107, 26.586], [13.879, 2.158, 26.586], [14.74, 6.422, 26.586]]}, "work_of_adhesion_is_capped": "The calculated work to part is larger than the metal's own work of cohesion, so the work of adhesion is the latter. The work to part is the interface's, and a margin of under about 0.1 J/m² doesn't settle which would break first.", "notes_on_the_results": {"warnings": ["The first layer's atoms have moved sideways against one another by 1.2 Å in rms, so that layer has turned or rearranged under the rest of the film, and the results are for that structure. In PET-MAD this placing takes 2.61 J/m² to part, against a median of 2.49 for all 16.", "Relaxed from where they part, the two sides would give 3.11 J/m². The work to part is less, since a side lies lower when it's relaxed as it was first made.", "In every placing that PET-MAD tried, some atom left its layer, so this interface is not abrupt."]}, "run_times": ["search of a film's placings with PET-MAD (144 atoms): 277 s on 16 vCPUs (AMD EPYC).", "r²SCAN+rVV10 relaxation of a slab, 6 runs (48 to 144 atoms): 63 to 1,450 s each on 16 vCPUs (AMD EPYC, Intel Xeon)."]}